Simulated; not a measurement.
{"formula": "ZrPd4Al3", "space_group": "R-3m", "property": "optical response and colour of a metal", "method": {"name": "r²SCAN", "program": "dft", "known_error": "In our tests on 21 metals, its reflectance near 633 nm missed the measured one by 4 percentage points in the median, but by 19 to 28 in copper, TiN and AuAl₂, and in an earlier test by 38 in VN."}, "notes": ["The spectrum is that of independent particles, without local fields or spin–orbit coupling. The free electrons' damping isn't calculated, but taken as 0.1 eV. The transitions between bands are smeared by 0.1 eV, and their lifetimes, which would smooth peaks and dips, are left out.", "A reflectance is a flat surface's at normal incidence, and the colour is that of its mirror reflection in daylight. They and ε are means over polarisations. The film is free-standing and has that mean ε, and the sunlight is AM1.5G. The sphere is far smaller than the wavelength, and a value for a range is a mean over photon energy.", "The lowest plasmon is taken as the first energy at which ε₁ rises through zero with an ε₂ under 2, or under 5 if that zero is sharp. The strongest peak of energy loss can lie far higher. Over 8 eV ε₁ often grazes zero, so the plasmon can be many eV wide, and another zero could have counted. Its energy hasn't been tested against measurement."], "values": {"unscreened_plasma_energy_of_free_electrons_eV": 5.28, "least_unscreened_plasma_energy_over_polarisations_eV": 5.05, "polarisation_of_plasmon_and_onset": "none, as they are those of the mean ε", "lowest_plasmon_eV": 15.5, "interband_onset_eV": null, "reflectance_percent": {"450 nm": 42, "550 nm": 48, "633 nm": 52, "650 nm": 54}, "permittivity_at_633_nm": {"ε1": -4.2, "ε2": 9.6}, "interband_ε2": {"0.5 eV": 104, "0.75 eV": 41, "1 eV": 29, "1.25 eV": 23, "1.5 eV": 12, "2 eV": 9.5, "3 eV": 11, "5 eV": 7.4}, "plasmonic_quality_−ε1/ε2_at_633_nm": 0.43, "colour_CIELAB": {"L*": 75, "a*": 0, "b*": 5, "C*": 5}, "sunlight_absorbed_by_an_opaque_piece_percent": 36, "daylight_through_a_10_nm_film_percent": 39, "width_of_hyperbolic_range_eV": 0.0, "absorption_of_a_small_sphere_in_water_um2_per_um3": {"400 to 700 nm": 23, "700 to 1350 nm": 5.4}, "mean_interband_ε2_from_800_to_2500_nm": 35}, "structure": {"cell": {"a": 4.3, "c": 23.39}, "sites": [["Zr", "3a", 0, 0, 0], ["Pd", "6c", 0, 0, 0.1303], ["Pd", "6c", 0, 0, 0.3941], ["Al", "3b", 0, 0, 0.5], ["Al", "6c", 0, 0, 0.2477]], "relaxed_in": "r²SCAN", "starting_structure": "a calculated one from the Alexandria database"}, "ground_state": {"method": "r²SCAN", "program": "dft", "energy_above_hull_meV_per_atom": 68, "magnetic_order": "none"}, "notes_on_the_results": {"notes": ["The free electrons' plasma energy is 5.28 eV (5.4 across c and 5.0 along c). The mean ε₁ first rises through zero at 2.62 eV, but with an ε₂ of 9.5 that is too damped to count as a plasmon. The lowest zero that is sharp, or has little loss, is the plasmon at 15.50 eV.", "Up to 8 eV, the mean ε₂ of the transitions between bands has a local peak of 11 at 3.0 eV. It is already over 1 at 0.3 eV, the lowest energy that is looked at, so no onset is given. A clear window, in which it stays under 1 just above the plasmon, is looked for only where the plasmon lies under 5 eV.", "At 633 nm, by axis, ε is −2.3 + 8.6i across c and −8.0 + 12i along c. Depending on the polarisation, it reflects 46% across c and 62% along c, a contrast of 16 points.", "The absorption of a small sphere of it in water has no strong, clear peak between 0.5 and 5 eV, but rises to 61 μm² per μm³ by 5 eV. The sphere's plasmon needs ε₁ near −3.5 and a small ε₂.", "From 4.18 eV to 5.75 eV, ε₁ is negative for one polarisation and positive for another, and that is the widest of several such stretches. But to count as hyperbolic it has to be larger in size than ε₂ in both, and no such range is 0.05 eV wide. Within that stretch it comes nearest at 5.04 eV, where ε is −1.2 + 7.2i across c and 1.3 + 7.2i along c."]}, "run_times": {"this_property": ["r²SCAN single point with independent-particle optics (8 atoms, 500 k-points, 112 bands, k·p interpolation between the k-points): 63 s on 4 vCPUs (AMD EPYC)."]}}